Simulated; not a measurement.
{"formula": "MnPd", "space_group": "P4/mmm", "property": "surface energy and work function", "of": {"face": "(1 0 1)", "termination": "MnPd, with MnPd at 2.24 Å beneath it as cut"}, "method": {"name": "r²SCAN on a slab", "program": "dft", "known_error": "In our r²SCAN tests on four faces of Fe and Ni, work functions were 0.25 to 1.0 eV too low, and Fe's mean surface energy matched measurement; other magnets' are untested."}, "notes": ["The slab was started in the crystal's magnetic order, and no other was tried at the face.", "The surface stress is rough: in our test on one face of a metal, it went from 0.8 to 1.9 N/m with the mesh and the thickness.", "The moments are sizes, for each element's outermost atoms, however deep those lie. Each is within a sphere whose radius is about 0.4 of its atom's shortest bond, so a change in that bond at the face changes the value by that alone.", "The cut breaks 30.5 Mn–Pd (2.71 Å), 7.6 Mn–Mn (2.85 Å) and 7.6 Pd–Pd (2.85 Å) bonds per nm², for the two new faces together.", "The slab is bare and stoichiometric. A learned potential (PET-OMat) chose its cut and starting positions, from which r²SCAN relaxed it. A reconstruction may have been missed, and no other thickness was tried.", "The remaining notes are on the crystal's structure and ground state.", "r²SCAN can give a metal moments that are too large, or that the real one lacks, and can choose the wrong order.", "r²SCAN's large moments on Mn made several metals' volumes over 5% too large in our tests."], "caution": "The crystal's structure or ground state is in some doubt; see the notes after the results.", "values": {"surface_energy_J_per_m2": 1.58, "work_function_eV": 4.67, "tensile_surface_stress_averaged_over_directions_N_per_m": 1.3, "outer_atoms_move_out_from_slab_middle_A": {"Mn": 0.03, "Pd": -0.06}, "moment_within_spheres_of_topmost_atoms_μB": {"Mn": 4.27}, "their_moment_within_spheres_in_the_crystal_μB": {"Mn": 4.12}}, "structure": {"cell": {"a": 2.847, "c": 3.626}, "sites": [["Mn", "1a", 0, 0, 0], ["Pd", "1d", 0.5, 0.5, 0.5]], "relaxed_in": "r²SCAN", "starting_structure": "a calculated one from the Materials Project", "slab": {"atoms": 20, "thickness_A": 11.2, "surface_cell": {"a": 5.42, "b": 5.42, "gamma": 63.4}}}, "ground_state": {"method": "r²SCAN", "program": "dft", "energy_above_hull_meV_per_atom": 0, "magnetic_order": "antiferromagnetic"}, "notes_on_the_results": {"notes": ["The remaining notes are on the crystal's structure and ground state.", "The crystal's relaxation began in space group Pm-3m with 2 atoms in the primitive cell, and didn't keep that symmetry.", "Against the structure on which the magnetic orders were first compared, the lowest one's relaxation strains the crystal by up to 15.3%."]}, "run_times": {"this_property": ["The learned potential PET-OMat, first guess at the structure, which DFT may not use (4 atoms): 6 s on 4 vCPUs (Intel Xeon).", "The learned potential PET-OMat, screening and relaxations of candidate slabs, 3 runs (at most 96 atoms): from 22 s (1 face) to 1.8 min (12 faces) on 16 vCPUs, summing to 2.6 min.", "r²SCAN relaxation in a fixed cell, 5 runs (spin-polarised, cell with vacuum): from 49 s (16 atoms, 81 k-points, 3 steps) to 11 min (32 atoms, 40 k-points, 4 steps) on 16 vCPUs (AMD EPYC), summing to 22 min.", "r²SCAN single point, 7 runs (spin-polarised): from 29 s (8 atoms, 1,800 k-points) to 5.0 min (32 atoms, 75 k-points, cell with vacuum) on 16 vCPUs (AMD EPYC), summing to 15 min.", "r²SCAN single point, 3 runs (4 atoms, spin-polarised): from 37 s (3,528 k-points) to 59 s (3,450 k-points) on 4 vCPUs, summing to 2.5 min.", "Together these used 11 vCPU-hours.", "These runs were for 5 cuts of its faces together."]}}